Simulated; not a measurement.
{"formula": "CoMn2Te4", "space_group": "C2/m", "property": "Bader charges", "method": {"name": "r²SCAN, with Bader's analysis of the density", "program": "our DFT code", "known_error": "In our tests on over 100 crystals, our DFT code's and VASP's mean charges of an element differed by 0.01 e in the median, and by about 0.3 e at most, in perchlorates, where our DFT code's match a calculation with all the electrons."}, "notes": ["A Bader charge is not an oxidation state: in a salt it's usually smaller, and in an alloy it also counts how the atoms share the space.", "Our own script averages the atoms' charges, and gives any maximum of the density on a bond between two like atoms of a non-metal or metalloid to those atoms.", "Electrons between the atoms, as in an electride, count as an atom's unless the density has a maximum there.", "The values leave out spin–orbit coupling.", "The remaining notes are on the crystal's structure and ground state.", "r²SCAN can give a metal moments that are too large, or that the real one lacks, and can choose the wrong order."], "values": {"mean_charges_e": {"Co": 0.33, "Mn": 0.92, "Te": -0.54}, "mean_basin_volumes_Å3": {"Co": 13.0, "Mn": 12.9, "Te": 31.6}}, "structure": {"cell": {"a": 13.463, "b": 4.095, "c": 6.984, "beta": 120.92}, "sites": [["Co", "2a", 0, 0, 0], ["Mn", "4i", 0.2539, 0, 0.2702], ["Te", "4i", 0.1128, 0, 0.4479], ["Te", "4i", 0.3767, 0, 0.0387]], "relaxed_in": "r²SCAN", "starting_structure": "a calculated one from the Alexandria database"}, "ground_state": {"method": "r²SCAN", "program": "our DFT code", "energy_above_hull_meV_per_atom": 85, "magnetic_order": "ferromagnetic"}, "run_times": {"this_property": ["Our DFT code, r²SCAN single point with Bader charges (7 atoms, 560 k-points, spin-polarised): 47 s on 16 vCPUs (AMD EPYC)."]}}